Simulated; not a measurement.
{"formula": "LiBa2OsO6", "space_group": "Fm-3m", "property": "plasma frequency and Fermi velocity", "method": {"name": "r²SCAN", "program": "The DFT code and BoltzTraP2 26.3.1", "known_error": "In our tests on 28 metals, its plasma frequencies missed the measured ones by 13% in the median and were mostly too high, most of all in the magnets Fe and FeSn, at 1.7 and 2.6 times the measured."}, "notes": ["BoltzTraP2 interpolated the bands from 2456 irreducible k-points. The sums over the Fermi surface are at 300 K, without spin–orbit coupling. The plasma frequency is Drude's, unscreened. All electrons are taken to have one mean free path λ, which isn't calculated. Correlations that make electrons heavier are left out.", "These are the figures of the magnetic order that is given, and can change much with that order.", "The remaining notes are on the crystal's structure and ground state.", "Without a U, r²SCAN can turn an insulating oxide or halide with moments into a metal.", "The magnetic orders were compared without spin–orbit coupling, which is strong on Os, and can change which is lowest.", "r²SCAN can give a metal moments that are too large, or that the real one lacks, and can choose the wrong order."], "values": {"plasma_frequency_eV": 1.17, "rms_fermi_velocity_1e5_m_per_s": 1.57, "resistivity_times_mean_free_path_1e-16_ohm_m2": 64.4, "spin_polarisation_of_current_percent": 97}, "structure": {"cell": {"a": 8.099}, "sites": [["Li", "4a", 0, 0, 0], ["Ba", "8c", 0.25, 0.25, 0.25], ["Os", "4b", 0.5, 0.5, 0.5], ["O", "24e", 0.2669, 0, 0]], "relaxed_in": "r²SCAN", "starting_structure": "a measured one from the Crystallography Open Database"}, "ground_state": {"method": "r²SCAN", "program": "dft", "energy_above_hull_meV_per_atom": 0, "magnetic_order": "ferromagnetic"}, "notes_on_the_results": {"notes": ["The mean plasma frequency is 1.16 eV for the majority spin and 0.15 eV for the minority spin, which add in squares. In these sums the two spins have 0.28 and 0.01 states per eV and atom, with root-mean-square velocities of 1.58 and 1.22 × 10⁵ m/s. With one relaxation time, the current's spin polarisation is 97%, in favour of the majority spin."]}, "run_times": {"this_property": ["r²SCAN single point with band energies (10 atoms, 9×9×9 k-mesh, bands at 29 k-points, spin-polarised): 22 s on 4 vCPUs (AMD EPYC).", "r²SCAN single point with band energies, 12 runs (10 atoms, 9×9×9 k-mesh, spin-polarised): from 10 s (bands at 364 k-points) to 25 s (bands at 819 k-points) on 16 vCPUs, summing to 4.0 min.", "BoltzTraP2, band interpolation and Boltzmann transport, 6 runs (10 atoms, 4 bands): from 4 s (29 irreducible k-points) to 1.7 min (2,456 irreducible k-points) on 4 vCPUs (AMD EPYC), summing to 2.4 min.", "Together these used 75 vCPU-minutes."]}}